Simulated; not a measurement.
{"material": "amorphous P₂Si₂O₉ on GaN", "family": "amorphous insulators on GaN and silicon carbide", "design": {"channel": "GaN", "host": "P", "guest": "Si", "share": 0.5, "nitrogen": 0}, "what": "one cell of amorphous P₂Si₂O₉", "formula": "O81P18Si18", "method": "Quenched from the melt with the learned potential PET-MAD, which also gave the vibrations, and relaxed with its cell in r²SCAN (our DFT code). The gap with vibrations is from one snapshot, so its difference from the gap at rest is noisy. A gap is at Γ. It passes over one filled level for every 20 anions, and up to as many empty ones that are spread over fewer than ten atoms. The optical permittivity is from r²SCAN in VASP.", "check_against_measurements": {"summary": "Barriers for holes were compared with 18 photoemission values from three groups, mostly of simple oxides on GaN. A change of insulator within one group's values was 0.63 eV off, against 1.03 eV for predicting no change, but among the metal oxides alone it was hardly better than predicting no change. Barriers for electrons failed the same check (1.6 eV off, no better than no change), and oxynitrides, the interface's own dipole and the other properties are unchecked.", "properties": {"barrier for holes": {"bar": "missed, with an error in a change of 0.63 eV, where 0.5 was allowed and predicting no change gives 1.03", "least_change_taken_as_resolved": "0.65 eV"}}, "failed": {"barrier for electrons": "an error in a change of 1.63 eV, against a bar of 0.50 and 1.60 for predicting no change"}}, "known_limit": "Against 12 measured cases on GaN and SiC, ten of this method's conduction edges were within about 0.8 eV, as often high as low. MgO's was about 3 eV too low, and that of an oxide of Al and Ti 1.5 eV too high. So a change in the barrier for electrons between insulators was no better than predicting none.", "caveats": ["By our own rule, a cell is partly crystallised if its cations' strongest Bragg peak is over half a perfect crystal's. Glassy ones have 0.15 to 0.4 of it, and some lie between.", "The hybrid's gaps of these glasses can miss those of real films by about 2 eV either way. Silica's is 9.9 eV against a measured 8.9 (Afanas'ev and Stesmans, 2000), and MgO's barriers on GaN are 2.3 eV for holes and 0.1 for electrons, against a measured 1.2 and 2.8 (Supardan and colleagues, 2019)."], "quench_ps": 13.8, "partly_crystallised": false, "density_g_cm3": 1.999, "optical_permittivity_zz": 2.011, "gap_ev": {"r2scan": 5.475, "hse06": 6.594, "dielectric_dependent_pbe0": 9.942, "dielectric_dependent_pbe0_with_vibrations": 9.444}, "cations": {"P": {"anions_around": 4.0, "median_bond_angstrom": 1.57}, "Si": {"anions_around": 4.0, "median_bond_angstrom": 1.617}}, "largest_force_left_ev_angstrom": 0.073, "structure_from_learned_potential": {"lattice_angstrom": [[12.641, 0.0, 0.0], [0.0, 12.641, 0.0], [0.0, 0.0, 12.641]], "sites_fractional": [["O", 0.819, 0.8521, 0.8366], ["P", 0.4013, 0.2531, 0.3093], ["O", 0.0886, 0.3126, 0.2283], ["O", 0.0522, 0.0674, 0.7366], ["Si", 0.0814, 0.0085, 0.8475], ["O", 0.802, 0.2789, 0.3869], ["O", 0.958, 0.4972, 0.6525], ["O", 0.3592, 0.1875, 0.3939], ["Si", 0.3555, 0.9685, 0.0412], ["O", 0.1615, 0.9897, 0.4371], ["O", 0.3055, 0.2852, 0.2289], ["P", 0.9532, 0.9166, 0.2695], ["O", 0.1276, 0.6744, 0.6568], ["Si", 0.0158, 0.3933, 0.6034], ["O", 0.1621, 0.7822, 0.4815], ["O", 0.8005, 0.6401, 0.3143], ["P", 0.0213, 0.3255, 0.8356], ["Si", 0.6176, 0.1034, 0.1912], ["O", 0.5038, 0.1143, 0.2352], ["O", 0.4826, 0.7952, 0.279], ["O", 0.1129, 0.3761, 0.9054], ["O", 0.3105, 0.8767, 0.9645], ["O", 0.6195, 0.8894, 0.8394], ["O", 0.0494, 0.8539, 0.2575], ["O", 0.1186, 0.4114, 0.5261], ["Si", 0.9444, 0.5252, 0.7776], ["O", 0.6767, 0.6531, 0.6898], ["O", 0.2885, 0.9074, 0.5864], ["Si", 0.1639, 0.1172, 0.0559], ["O", 0.0774, 0.9191, 0.6104], ["O", 0.5107, 0.4231, 0.9168], ["Si", 0.2043, 0.366, 0.2288], ["O", 0.6106, 0.3306, 0.7762], ["O", 0.5757, 0.1563, 0.8661], ["O", 0.7378, 0.6308, 0.5032], ["O", 0.5605, 0.6077, 0.3073], ["O", 0.889, 0.9807, 0.6543], ["P", 0.7972, 0.2536, 0.2596], ["Si", 0.3579, 0.8146, 0.6418], ["O", 0.201, 0.4245, 0.1118], ["O", 0.4264, 0.2691, 0.8082], ["O", 0.7284, 0.8746, 0.0087], ["Si", 0.0545, 0.0585, 0.4252], ["Si", 0.0952, 0.6938, 0.7789], ["O", 0.1932, 0.5786, 0.4705], ["P", 0.4562, 0.792, 0.1553], ["P", 0.6797, 0.8651, 0.1195], ["O", 0.7737, 0.3452, 0.195], ["O", 0.8485, 0.7435, 0.6349], ["O", 0.9339, 0.7639, 0.9775], ["O", 0.1189, 0.0766, 0.9451], ["O", 0.665, 0.5079, 0.8424], ["P", 0.554, 0.7152, 0.3445], ["O", 0.8579, 0.8298, 0.3397], ["O", 0.264, 0.0431, 0.0866], ["Si", 0.1751, 0.901, 0.5263], ["P", 0.7759, 0.7589, 0.2954], ["O", 0.0758, 0.1621, 0.3575], ["O", 0.6656, 0.7811, 0.3446], ["O", 0.9853, 0.2225, 0.8708], ["O", 0.034, 0.4956, 0.3625], ["P", 0.998, 0.0124, 0.6378], ["P", 0.838, 0.5946, 0.4318], ["O", 0.5584, 0.9386, 0.4672], ["P", 0.814, 0.3626, 0.478], ["Si", 0.2582, 0.8406, 0.8544], ["O", 0.9992, 0.782, 0.7856], ["O", 0.8221, 0.4741, 0.4122], ["O", 0.4998, 0.4965, 0.7267], ["O", 0.7551, 0.7793, 0.1741], ["O", 0.8856, 0.9597, 0.1854], ["O", 0.6952, 0.71, 0.8944], ["O", 0.0484, 0.5835, 0.8207], ["O", 0.9079, 0.2012, 0.2403], ["Si", 0.2015, 0.3578, 0.0006], ["P", 0.1326, 0.4816, 0.4202], ["O", 0.4885, 0.3273, 0.2974], ["O", 0.9585, 0.9932, 0.3699], ["O", 0.1901, 0.7313, 0.8558], ["O", 0.3107, 0.3863, 0.9418], ["O", 0.4044, 0.6988, 0.1151], ["Si", 0.1978, 0.6804, 0.5494], ["O", 0.2031, 0.2357, 0.0333], ["P", 0.5378, 0.2244, 0.7681], ["P", 0.7438, 0.7117, 0.6027], ["O", 0.9289, 0.3392, 0.5225], ["P", 0.9369, 0.8283, 0.8823], ["O", 0.6256, 0.1264, 0.0638], ["P", 0.558, 0.842, 0.5277], ["O", 0.9792, 0.943, 0.8918], ["O", 0.6716, 0.8073, 0.5682], ["O", 0.8433, 0.5955, 0.8037], ["O", 0.0174, 0.094, 0.5449], ["Si", 0.0362, 0.1984, 0.2419], ["O", 0.4498, 0.0349, 0.9866], ["O", 0.3496, 0.8235, 0.7679], ["Si", 0.7198, 0.6169, 0.8066], ["O", 0.178, 0.9316, 0.8158], ["O", 0.7192, 0.157, 0.2535], ["O", 0.5204, 0.737, 0.4608], ["O", 0.9333, 0.4135, 0.8413], ["O", 0.4541, 0.2426, 0.0107], ["O", 0.407, 0.9023, 0.1418], ["O", 0.2187, 0.4322, 0.343], ["P", 0.5642, 0.4445, 0.8062], ["O", 0.5411, 0.1733, 0.6664], ["O", 0.0784, 0.1192, 0.1505], ["P", 0.7074, 0.8339, 0.8868], ["O", 0.0564, 0.33, 0.7118], ["O", 0.7328, 0.3676, 0.5587], ["O", 0.9361, 0.6398, 0.4679], ["Si", 0.421, 0.3301, 0.924], ["O", 0.4851, 0.829, 0.6241], ["O", 0.5747, 0.8023, 0.1028], ["Si", 0.5261, 0.1383, 0.9851], ["O", 0.3183, 0.703, 0.5913], ["O", 0.6628, 0.9644, 0.1815]]}, "structure_after_r2scan": {"lattice_angstrom": [[12.247, 0.164, -0.314], [0.164, 13.281, -0.565], [-0.314, -0.565, 12.083]], "sites_fractional": [["O", 0.8313, 0.8744, 0.83], ["P", 0.4615, 0.2034, 0.3402], ["O", 0.1452, 0.2224, 0.3054], ["O", 0.0443, 0.0698, 0.6909], ["Si", 0.0939, 0.0268, 0.8063], ["O", 0.8487, 0.2736, 0.4099], ["O", 0.9683, 0.5088, 0.6992], ["O", 0.4138, 0.1181, 0.3879], ["Si", 0.3826, 0.0042, 0.0202], ["O", 0.0968, 0.9278, 0.3859], ["O", 0.358, 0.2606, 0.2719], ["P", 0.8861, 0.8255, 0.2532], ["O", 0.1387, 0.6694, 0.6643], ["Si", 0.0306, 0.4036, 0.6607], ["O", 0.1156, 0.7459, 0.47], ["O", 0.7986, 0.5721, 0.3206], ["P", 0.0277, 0.3646, 0.9], ["Si", 0.6489, 0.1343, 0.1856], ["O", 0.5294, 0.1505, 0.2275], ["O", 0.4694, 0.7812, 0.2191], ["O", 0.1265, 0.4021, 0.9791], ["O", 0.3537, 0.9235, 0.9182], ["O", 0.6262, 0.9012, 0.7909], ["O", 0.9886, 0.777, 0.2249], ["O", 0.1375, 0.4165, 0.5893], ["Si", 0.9641, 0.5582, 0.827], ["O", 0.6845, 0.6346, 0.7038], ["O", 0.2406, 0.8955, 0.547], ["Si", 0.1812, 0.1372, 0.0254], ["O", 0.0255, 0.9042, 0.58], ["O", 0.5198, 0.475, 0.9783], ["Si", 0.2391, 0.3063, 0.2974], ["O", 0.593, 0.3869, 0.8071], ["O", 0.5648, 0.2111, 0.8619], ["O", 0.7246, 0.6116, 0.5041], ["O", 0.4382, 0.5897, 0.2215], ["O", 0.8527, 0.0003, 0.6467], ["P", 0.8229, 0.2759, 0.2786], ["Si", 0.3406, 0.8236, 0.5865], ["O", 0.1952, 0.373, 0.1951], ["O", 0.4103, 0.3367, 0.8578], ["O", 0.7126, 0.9298, 0.9859], ["Si", 0.9897, 0.9988, 0.3725], ["Si", 0.1147, 0.7131, 0.789], ["O", 0.1881, 0.554, 0.4795], ["P", 0.4904, 0.8209, 0.1031], ["P", 0.7082, 0.9123, 0.1096], ["O", 0.7684, 0.3656, 0.2413], ["O", 0.7969, 0.7685, 0.6253], ["O", 0.9679, 0.8309, 0.987], ["O", 0.1416, 0.1105, 0.897], ["O", 0.6688, 0.5507, 0.8883], ["P", 0.5008, 0.6747, 0.2686], ["O", 0.797, 0.7572, 0.2988], ["O", 0.271, 0.0538, 0.0665], ["Si", 0.121, 0.8667, 0.4939], ["P", 0.754, 0.6512, 0.2398], ["O", 0.0011, 0.0745, 0.2806], ["O", 0.6289, 0.6621, 0.2626], ["O", 0.9756, 0.2746, 0.929], ["O", 0.0401, 0.4311, 0.3984], ["P", 0.9608, 0.008, 0.6064], ["P", 0.8345, 0.5683, 0.449], ["O", 0.6226, 0.8521, 0.4149], ["P", 0.8307, 0.3487, 0.5166], ["Si", 0.2832, 0.8686, 0.8174], ["O", 0.0106, 0.795, 0.782], ["O", 0.8297, 0.4545, 0.4633], ["O", 0.4783, 0.5526, 0.7918], ["O", 0.779, 0.6312, 0.1244], ["O", 0.8188, 0.8674, 0.1459], ["O", 0.7009, 0.7529, 0.8962], ["O", 0.0732, 0.6227, 0.8562], ["O", 0.9366, 0.25, 0.2288], ["Si", 0.2207, 0.361, 0.0657], ["P", 0.1428, 0.4444, 0.464], ["O", 0.5353, 0.2813, 0.3907], ["O", 0.8859, 0.9223, 0.336], ["O", 0.2198, 0.7697, 0.8487], ["O", 0.3263, 0.4246, 0.0437], ["O", 0.4645, 0.754, 0.0051], ["Si", 0.185, 0.6663, 0.5414], ["O", 0.2426, 0.2429, 0.0283], ["P", 0.5097, 0.2927, 0.7863], ["P", 0.7104, 0.6963, 0.6047], ["O", 0.945, 0.3363, 0.5804], ["P", 0.9556, 0.8641, 0.8759], ["O", 0.6521, 0.1596, 0.0575], ["P", 0.5455, 0.7978, 0.4724], ["O", 0.9955, 0.9724, 0.8632], ["O", 0.5913, 0.7378, 0.5733], ["O", 0.8567, 0.6276, 0.8434], ["O", 0.966, 0.0593, 0.493], ["Si", 0.044, 0.1744, 0.2311], ["O", 0.4624, 0.0889, 0.986], ["O", 0.3638, 0.8411, 0.718], ["Si", 0.7272, 0.6405, 0.8342], ["O", 0.1885, 0.9454, 0.775], ["O", 0.7573, 0.1749, 0.2563], ["O", 0.4873, 0.7062, 0.3954], ["O", 0.955, 0.4643, 0.9033], ["O", 0.4889, 0.2895, 0.0485], ["O", 0.4468, 0.9323, 0.1122], ["O", 0.2404, 0.3797, 0.4153], ["P", 0.556, 0.4972, 0.8594], ["O", 0.4832, 0.2573, 0.6726], ["O", 0.0804, 0.1435, 0.1063], ["P", 0.7117, 0.8635, 0.8635], ["O", 0.0712, 0.3548, 0.7762], ["O", 0.7381, 0.3367, 0.5827], ["O", 0.933, 0.6211, 0.4868], ["Si", 0.435, 0.3834, 0.9881], ["O", 0.447, 0.8553, 0.5231], ["O", 0.6229, 0.8323, 0.1234], ["Si", 0.5402, 0.1864, 0.9882], ["O", 0.3098, 0.7069, 0.5521], ["O", 0.6808, 0.0087, 0.1774]]}, "run_times": ["r²SCAN and HSE06 on the channel's crystal in our DFT code (4 atoms): 11 s on 16 vCPUs (Intel Xeon).", "melt, quench and vibrations of the glass with PET-MAD, 6 runs (117 atoms): 1,514 to 3,008 s each on 4 vCPUs (AMD EPYC, Intel Xeon).", "r²SCAN relaxation of the glass in our DFT code, 6 runs (117 atoms): 183 to 1,057 s each on 16 vCPUs (AMD EPYC).", "levels of the glass in our DFT code, once with HSE06 and twice with dielectric-dependent PBE0, 6 runs (117 atoms): 254 to 480 s each on 16 vCPUs (AMD EPYC).", "melt and quench of the insulator on the channel with PET-MAD, 10 runs (294 atoms): 775 to 1,729 s each on 16 vCPUs (AMD EPYC, Intel Xeon).", "r²SCAN relaxation of the stack in our DFT code, 10 runs (384 atoms): 437 to 1,149 s each on 16 vCPUs (AMD EPYC, Intel Xeon)."]}